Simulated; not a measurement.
{"formula": "Rb2NaRhH6", "space_group": "P-3m1", "property": "refractive index and optical absorption", "method": {"name": "r²SCAN by independent particles, moved to HSE06's gap, without excitons, local fields, phonons or spin–orbit coupling", "program": "dft", "known_error": "In our tests on 54 crystals with direct gaps over 1.2 eV, it missed the refractive index measured below the gap by 3% on average, while Abbe numbers were about a quarter too high, and absorption near the edge was often only half the measured."}, "notes": ["If this gap lies between the filled and the empty d levels of Rh, excitations within that shell can absorb light far below it.", "The onsets share the error of HSE06's gap. In our tests on 13 compounds of Ru, Rh or Os without moments, to which it gave under 2.3 eV, HSE06's gap was always wider than the measured one, by 0.35 eV on average.", "The remaining notes are on the crystal's structure and ground state.", "The gap in r²SCAN is typically 20 to 30% too narrow, by our tests."], "caution": "Some of these results are doubtful; see the notes after them.", "structure": {"cell": {"a": 6.067, "c": 5.594}, "sites": [["Rb", "2d", "1/3", "2/3", 0.3229], ["Na", "1a", 0, 0, 0], ["Rh", "1b", 0, 0, 0.5], ["H", "6i", 0.1309, 0.8691, 0.6708]], "relaxed_in": "r²SCAN", "starting_structure": "a calculated one from the Alexandria database"}, "values": {"refractive_index_at_long_wavelengths": 1.69, "electronic_permittivity": 2.84, "refractive_index_at_589_nm": 1.73, "refractive_index_at_589_nm_by_polarisation": {"across c": 1.72, "along c": 1.74}, "birefringence_at_long_wavelengths": 0.012, "birefringence_at_589_nm": 0.016, "abbe_number": 24, "onset_of_direct_absorption_at_1_per_μm_eV": 4.77, "onset_above_band_gap_eV": 0.3, "onset_of_direct_absorption_at_10_per_μm_eV": 5.42, "direct_absorption_at_589_nm_per_μm": 0, "efficiency_of_an_ideal_solar_cell_0.5_μm_thick_by_direct_absorption_percent": 0.0}, "ground_state": {"method": "r²SCAN", "program": "dft", "energy_above_hull_meV_per_atom": 0, "magnetic_order": "none"}, "notes_on_the_results": {"notes": ["Every transition is moved up by 1.15 eV, which makes the least direct gap 4.51 eV, as in HSE06. The band gap in HSE06 is 4.48 eV, and without phonons nothing is absorbed between the two.", "The transition across r²SCAN's least direct gap, at L, is forbidden or nearly so: its Kane energy 2|p|²/m is under 0.01 eV. The first transition at that point whose mean Kane energy is 1 eV or more lies 1.05 eV higher.", "Some polarisation reaches 1 per μm at 4.71 eV, and at 4.90 eV all of them do, a spread of 0.20 eV. By axis, it is first reached at 4.90 eV across c and 4.71 eV along c.", "Up to 12 eV, the mean ε₂, smoothed by 0.1 eV, has 5 peaks, of which the lowest in energy and the most prominent are 6.5 at 6.0 eV, 3.2 at 7.3 eV, 1.9 at 8.9 eV and 1.8 at 11.6 eV.", "Spin–orbit coupling, which is left out, narrows the band gap by 0.10 eV, and may move the onsets by as much."]}, "run_times": {"this_property": ["HSE06 single point with band energies (10 atoms, 36 k-points, bands at 2 k-points): 9 s on 16 vCPUs (AMD EPYC).", "r²SCAN single point with independent-particle optics (10 atoms, 5×5×5 k-mesh, 66 bands, k·p interpolation between the k-points): 18 s on 4 vCPUs (AMD EPYC).", "r²SCAN single point with independent-particle optics (10 atoms, 5×5×5 k-mesh, 1 k-point for the optics, 23 empty bands): 7 s on 4 vCPUs (AMD EPYC).", "Together these used 4.1 vCPU-minutes."]}}